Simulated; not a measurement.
{"material": "amorphous SiO₂/largely crystalline HfO₂ with an oxide layer of 75% Pa and 25% V", "family": "dipole layers between amorphous silica and largely crystalline hafnia", "design": {"dopant": "V", "codopant": "Pa", "share": 75}, "added_cations_1e14_per_cm2": {"Pa": 5.44, "V": 1.81}, "method": "Learned potentials made this structure. NEP89 quenched the two films, and PET-MAD relaxed them, and then, with every mass set to 25 u, melted the middle of the stack at 5000 K, held it at 3200 K for 4.5 ps, cooled it to 1400 K in 9 ps and then to 100 K, and relaxed it. r²SCAN at 500 eV (PAW, Γ point, dipole correction) then relaxed it for up to 12 steps, towards 0.12 eV/Å. Atoms tagged 0 stayed where the potentials put them, and those tagged 2 moved as one body. The undoped stacks' and crystalline oxides' values were calculated beforehand in the DFT code, with the same PAW files. A threshold shift is the vacuum step of a blank, which is the same stack with a layer of HfO₂, less this stack's.", "check_against_measurements": "This method missed its check: for six elements, differences between mean shifts were 0.32 V off, where 0.25 was allowed and predicting no change gives 0.44. That supports a large change's direction, and not its size. The other quantities are unchecked. No measured shift was compared for Pa. No measured shift was compared for V.", "limits": "There is no silicon channel, gate metal or fixed charge, and the layer was put at the interface by hand. The potentials have no explicit long-range electrostatics. PET-MAD's energies favour large dipoles more than r²SCAN's do, so it probably exaggerates differences between layers. The slab's free faces can set its gap. The melt's height is fixed by an assumed volume for each oxide, which the added thickness mostly repeats.", "note": "This is one small glass. Its step scatters from glass to glass by 0.6 to 1.2 V, depending on the layer, so only the mean of many is a prediction. A state's shares are as the DFT code divides it among the atoms, and another division would give other shares.", "zero_of_the_shifts": "The blank only adds HfO₂ to HfO₂, which should shift nothing, yet its vacuum step lies 0.26 ± 0.05 V from that of the stack with no layer, for an unknown cause. So the zero of these shifts is unsure by about that much, and those from the blank were mostly more negative than the measured ones.", "threshold_shift_of_all_cells_V": {"mean": -0.267, "standard_error": 0.06, "cells": 127, "mean_from_the_stack_with_no_layer": -0.001}, "r2SCAN": {"vacuum_step_hafnia_less_silica_eV": -2.324, "slab_gap_eV": 3.024, "highest_filled_state_shares": {"Si": 0.0, "O": 0.93, "Hf": 0.02, "Pa": 0.04, "V": 0.0}, "lowest_empty_state_shares": {"Si": 0.0, "O": 0.25, "Hf": 0.03, "Pa": 0.09, "V": 0.63}, "threshold_shift_V": 0.019, "largest_force_left_eV_per_angstrom": 0.077, "dopants": {"Pa": {"effective_coordination_number": 5.34, "oxygen_bond_angstrom": 2.17, "share_of_its_oxygens_on_Si": 0.37, "share_of_its_oxygens_on_Hf": 0.44}, "V": {"effective_coordination_number": 3.93, "oxygen_bond_angstrom": 1.718, "share_of_its_oxygens_on_Si": 0.0, "share_of_its_oxygens_on_Hf": 0.88}}, "Si_O_Si_bridges": 41, "oxygens_on_one_Si": 14, "O_O_bonds": 0}, "structure_from_the_learned_potentials": {"cell_angstrom": [10.5, 10.5, 30.0], "elements": "Si O Si Si Si O O Si O O Si O O O O O Si O Si O O O O Si O Si Si O O O O Si O O O Si Si Si O O O Si Si Si Si O Si O O O O O O Si O O Si O O O O O O O O O Si O O Si O O Hf Hf O O O O Hf O Hf O O O O O O O Hf O O O O Hf Hf O O O Hf Hf O O Hf Hf O O O Hf O O O O O O O Hf Hf O Hf O O O O O O O O Hf O Hf O Hf Hf O O Hf O Hf O Hf O Hf Hf O O O O O O Pa O O V Pa O O Pa O Pa O O O O O O V Pa O Pa O O O", "tags": "0001010000011000011101010110001101000011101101101010110000110100111010112122212111221112112122221221222122112211222122111122111212112112212211111111111111111111111111111111", "positions_angstrom": [[4.517, 4.554, 6.226], [3.075, 4.313, 6.919], [4.161, 9.939, 6.243], [8.551, 6.864, 12.261], [8.043, 7.101, 6.309], [4.15, 0.648, 10.278], [4.951, 3.144, 5.569], [3.866, 0.668, 8.724], [1.1, 3.578, 8.586], [8.564, 9.489, 8.674], [5.426, 1.963, 6.586], [9.076, 10.155, 11.059], [0.767, 2.647, 14.987], [9.339, 2.092, 8.314], [1.422, 2.11, 6.479], [8.844, 5.83, 5.712], [1.598, 0.598, 7.059], [4.234, 9.971, 12.594], [8.511, 7.684, 18.407], [8.282, 7.63, 10.82], [9.036, 8.365, 6.371], [4.71, 6.827, 12.157], [6.899, 2.22, 7.152], [4.408, 6.661, 13.739], [2.257, 0.732, 8.538], [4.516, 7.221, 10.586], [9.181, 8.847, 10.112], [7.51, 6.721, 7.806], [4.508, 1.939, 7.94], [8.569, 0.456, 6.417], [1.546, 7.868, 12.331], [7.126, 6.858, 14.897], [5.689, 4.797, 7.333], [0.238, 8.242, 10.043], [2.621, 10.382, 6.024], [6.006, 6.187, 8.105], [9.541, 4.578, 6.428], [8.461, 1.982, 6.933], [2.908, 7.272, 10.191], [5.448, 6.227, 9.652], [6.957, 7.231, 18.411], [9.264, 9.726, 7.207], [1.639, 7.36, 13.873], [1.388, 7.324, 10.814], [1.624, 3.633, 7.033], [0.054, 0.366, 13.461], [7.878, 0.285, 11.972], [5.227, 0.574, 5.771], [5.113, 8.703, 10.43], [0.638, 4.596, 6.168], [0.908, 5.766, 10.839], [5.017, 7.252, 7.384], [7.776, 9.906, 13.315], [4.997, 10.121, 11.196], [9.304, 4.631, 8.061], [4.519, 5.859, 5.235], [5.155, 7.275, 5.758], [0.322, 10.137, 7.252], [7.991, 8.089, 15.445], [0.828, 8.092, 15.059], [6.736, 7.377, 5.374], [9.604, 7.779, 13.038], [4.384, 8.617, 5.336], [4.37, 9.854, 7.882], [7.329, 6.576, 13.313], [9.835, 3.573, 10.502], [10.472, 4.649, 11.541], [8.979, 3.137, 5.911], [9.074, 4.545, 19.379], [10.008, 3.449, 8.946], [3.529, 5.613, 16.696], [9.14, 5.372, 12.093], [3.705, 3.222, 23.245], [2.232, 6.296, 20.679], [8.948, 1.811, 22.76], [3.707, 1.849, 24.719], [1.958, 4.34, 22.943], [3.723, 7.977, 21.067], [0.206, 3.225, 23.24], [2.836, 2.951, 16.389], [1.348, 0.965, 20.594], [5.362, 9.527, 19.737], [5.454, 1.811, 22.759], [3.703, 7.109, 24.69], [3.302, 2.21, 13.581], [5.487, 7.117, 14.943], [3.319, 0.243, 20.751], [1.96, 9.596, 22.931], [5.666, 4.333, 20.431], [5.107, 0.478, 15.248], [7.206, 4.67, 24.764], [0.243, 9.693, 21.224], [3.702, 4.667, 24.765], [0.209, 8.479, 23.211], [5.454, 5.818, 24.329], [8.954, 4.336, 22.948], [5.284, 2.608, 17.084], [3.712, 9.905, 24.749], [8.959, 0.555, 24.337], [5.355, 6.292, 17.242], [5.454, 4.337, 22.953], [0.208, 4.67, 24.758], [7.208, 8.476, 23.215], [8.836, 0.653, 17.449], [0.205, 7.109, 24.683], [5.451, 7.064, 22.737], [0.395, 1.643, 17.255], [8.843, 2.484, 20.159], [5.463, 9.594, 22.934], [1.958, 7.069, 22.733], [8.43, 2.562, 18.081], [2.664, 8.442, 17.188], [7.203, 1.851, 24.721], [0.21, 9.907, 24.749], [0.208, 1.85, 24.71], [5.682, 7.603, 20.395], [3.71, 8.477, 23.213], [7.203, 7.11, 24.692], [5.38, 0.722, 20.776], [5.52, 4.772, 18.485], [9.807, 0.806, 19.497], [6.862, 5.932, 20.781], [8.95, 7.066, 22.734], [7.212, 9.906, 24.754], [7.309, 3.366, 21.188], [9.501, 6.834, 17.453], [4.471, 7.34, 18.704], [1.957, 5.818, 24.322], [10.36, 9.732, 16.828], [7.203, 3.223, 23.246], [5.004, 2.455, 19.961], [9.012, 5.805, 20.946], [8.955, 5.817, 24.324], [4.096, 5.092, 13.93], [7.24, 8.618, 21.203], [5.461, 0.555, 24.338], [1.962, 1.813, 22.758], [3.518, 0.404, 14.176], [8.958, 9.594, 22.932], [1.961, 0.555, 24.335], [4.08, 0.296, 17.88], [8.881, 9.705, 20.509], [3.333, 9.164, 19.134], [0.413, 5.706, 21.211], [3.211, 7.648, 14.209], [2.2, 2.453, 19.465], [0.671, 3.696, 12.635], [8.24, 1.82, 12.363], [3.865, 5.006, 20.881], [2.38, 3.907, 14.444], [2.134, 0.184, 15.613], [8.821, 0.89, 15.456], [5.324, 0.958, 16.922], [1.575, 6.778, 17.268], [6.471, 0.265, 11.214], [0.578, 4.927, 16.722], [9.022, 4.525, 17.093], [9.169, 7.509, 19.927], [9.499, 9.359, 14.496], [7.486, 0.781, 20.587], [1.365, 5.795, 14.137], [2.044, 5.258, 18.884], [0.109, 2.672, 21.129], [8.539, 9.313, 18.482], [1.734, 7.733, 19.387], [1.233, 0.236, 17.083], [9.663, 2.305, 13.833], [8.839, 3.883, 15.226], [3.318, 3.555, 18.214], [1.686, 10.398, 18.786], [6.84, 0.392, 17.431], [7.122, 5.726, 16.104]]}, "structure_after_r2SCAN": {"cell_angstrom": [10.5, 10.5, 30.0], "elements": "Si O Si Si Si O O Si O O Si O O O O O Si O Si O O O O Si O Si Si O O O O Si O O O Si Si Si O O O Si Si Si Si O Si O O O O O O Si O O Si O O O O O O O O O Si O O Si O O Hf Hf O O O O Hf O Hf O O O O O O O Hf O O O O Hf Hf O O O Hf Hf O O Hf Hf O O O Hf O O O O O O O Hf Hf O Hf O O O O O O O O Hf O Hf O Hf Hf O O Hf O Hf O Hf O Hf Hf O O O O O O Pa O O V Pa O O Pa O Pa O O O O O O V Pa O Pa O O O", "tags": "0001010000011000011101010110001101000011101101101010110000110100111010112122212111221112112122221221222122112211222122111122111212112112212211111111111111111111111111111111", "positions_angstrom": [[4.517, 4.554, 6.226], [3.075, 4.313, 6.919], [4.161, 9.939, 6.243], [8.752, 7.081, 12.334], [8.043, 7.101, 6.309], [4.219, 0.664, 10.272], [4.951, 3.144, 5.569], [3.866, 0.668, 8.724], [1.1, 3.578, 8.586], [8.564, 9.489, 8.674], [5.426, 1.963, 6.586], [9.245, 10.373, 10.969], [0.921, 2.992, 14.864], [9.339, 2.092, 8.314], [1.422, 2.11, 6.479], [8.844, 5.83, 5.712], [1.598, 0.598, 7.059], [4.595, 10.142, 12.637], [8.753, 8.307, 18.459], [8.457, 7.821, 10.899], [9.036, 8.365, 6.371], [4.821, 6.998, 12.162], [6.899, 2.22, 7.152], [4.555, 6.946, 13.756], [2.257, 0.732, 8.538], [4.653, 7.366, 10.578], [9.3, 9.007, 10.1], [7.51, 6.721, 7.806], [4.508, 1.939, 7.94], [8.569, 0.456, 6.417], [1.667, 8.131, 12.262], [7.27, 7.256, 14.901], [5.689, 4.797, 7.333], [0.362, 8.432, 9.98], [2.621, 10.382, 6.024], [6.006, 6.187, 8.105], [9.541, 4.578, 6.428], [8.461, 1.982, 6.933], [3.052, 7.48, 10.172], [5.499, 6.288, 9.666], [7.197, 7.876, 18.439], [9.264, 9.726, 7.207], [1.773, 7.614, 13.803], [1.52, 7.541, 10.756], [1.624, 3.633, 7.033], [0.115, 0.698, 13.453], [8.065, 0.509, 11.905], [5.227, 0.574, 5.771], [5.346, 8.811, 10.43], [0.638, 4.596, 6.168], [1.018, 5.978, 10.761], [5.017, 7.252, 7.384], [7.992, 10.116, 13.245], [5.219, 10.249, 11.158], [9.304, 4.631, 8.061], [4.519, 5.859, 5.235], [5.155, 7.275, 5.758], [0.322, 10.137, 7.252], [8.105, 8.518, 15.426], [1.015, 8.321, 15.05], [6.736, 7.377, 5.374], [9.782, 7.99, 13.149], [4.384, 8.617, 5.336], [4.37, 9.854, 7.882], [7.513, 6.808, 13.371], [9.86, 3.756, 10.486], [10.588, 4.851, 11.447], [8.979, 3.137, 5.911], [9.239, 5.192, 19.397], [10.008, 3.449, 8.946], [3.725, 6.314, 16.822], [9.319, 5.578, 12.137], [3.968, 3.941, 23.268], [2.472, 6.874, 20.738], [9.211, 2.53, 22.783], [3.97, 2.568, 24.743], [2.22, 5.058, 22.966], [3.982, 8.614, 21.078], [0.469, 3.944, 23.264], [2.98, 3.673, 16.268], [1.606, 1.646, 20.542], [5.615, 10.228, 19.78], [5.716, 2.53, 22.782], [3.965, 7.828, 24.714], [3.518, 2.438, 13.427], [5.642, 7.534, 14.905], [3.569, 0.912, 20.774], [2.223, 10.315, 22.954], [5.88, 4.981, 20.502], [5.431, 1.047, 15.257], [7.468, 5.389, 24.787], [0.499, 10.311, 21.248], [3.964, 5.386, 24.788], [0.471, 9.198, 23.234], [5.716, 6.536, 24.352], [9.216, 5.056, 22.972], [5.412, 3.209, 17.086], [3.974, 10.624, 24.772], [9.221, 1.274, 24.36], [5.559, 6.943, 17.298], [5.716, 5.056, 22.976], [0.47, 5.389, 24.781], [7.471, 9.195, 23.239], [9.201, 1.207, 17.425], [0.467, 7.828, 24.706], [5.714, 7.783, 22.76], [0.74, 1.952, 17.13], [9.103, 3.13, 20.156], [5.725, 10.313, 22.957], [2.22, 7.788, 22.756], [8.87, 3.15, 18.043], [2.786, 9.157, 17.223], [7.465, 2.57, 24.744], [0.472, 10.626, 24.772], [0.47, 2.57, 24.734], [5.948, 8.304, 20.409], [3.972, 9.196, 23.236], [7.465, 7.829, 24.715], [5.638, 1.407, 20.812], [5.648, 5.435, 18.56], [10.084, 1.437, 19.517], [7.065, 6.604, 20.797], [9.212, 7.785, 22.757], [7.475, 10.625, 24.778], [7.582, 4.065, 21.209], [9.74, 7.443, 17.518], [4.728, 8.078, 18.699], [2.22, 6.536, 24.345], [10.646, 10.083, 16.767], [7.465, 3.942, 23.269], [5.237, 3.116, 19.954], [9.22, 6.417, 20.992], [9.218, 6.536, 24.347], [4.307, 5.387, 14.074], [7.487, 9.321, 21.231], [5.723, 1.274, 24.361], [2.224, 2.532, 22.781], [3.895, 0.706, 14.135], [9.22, 10.313, 22.955], [2.223, 1.274, 24.358], [4.35, 0.828, 17.827], [9.15, 10.361, 20.54], [3.569, 9.805, 19.198], [0.63, 6.341, 21.244], [3.34, 7.93, 14.167], [2.421, 3.03, 19.327], [0.832, 3.89, 12.515], [8.389, 2.046, 12.344], [4.07, 5.563, 21.036], [2.555, 4.153, 14.206], [2.429, 0.563, 15.484], [9.032, 1.244, 15.425], [5.6, 1.549, 16.93], [1.765, 7.413, 17.338], [6.659, 0.467, 11.117], [0.77, 5.551, 16.793], [9.246, 5.123, 17.089], [9.373, 8.139, 19.985], [9.676, 9.679, 14.495], [7.758, 1.465, 20.624], [1.559, 6.024, 13.913], [2.344, 5.848, 18.94], [0.362, 3.341, 21.118], [8.816, 9.938, 18.493], [1.975, 8.297, 19.419], [1.574, 0.52, 17.004], [9.77, 2.651, 13.816], [9.073, 4.271, 15.308], [3.564, 4.189, 18.123], [1.907, 10.958, 18.816], [7.144, 1.128, 17.483], [7.308, 6.204, 16.172]]}, "run_times": ["melt and quench of 2 cells with the learned potential PET-MAD, 64 runs (172 atoms): 1,989 to 6,439 s each on 4 vCPUs (AMD EPYC, Intel Xeon).", "r²SCAN relaxation, 128 runs (172 atoms): 423 to 2,079 s each on 16 vCPUs (AMD EPYC, Intel Xeon).", "HSE06 single point, 4 runs (172 atoms): 623 to 1,666 s each on 16 vCPUs (AMD EPYC, Intel Xeon)."]}